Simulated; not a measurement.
{"series": "Na through openings in monolayer 1T-HfS₂", "what_changes": "the opening", "about": "These values are gathered from the members' own records, and the series may have further members that aren't given here. A pair of members is compared in the methods that have both. The methods disagree on it if two put it in opposite orders, each by more than any stated margin, and it's otherwise too close to tell if one is within that margin. Signs are counted likewise. A percentage is null where the mean size is within the margin. Agreement between methods doesn't show that they're right.", "quantities": [{"quantity": "the barrier for one neutral atom to pass through, from where it lands on the upper face (0 where it falls into the opening; a low one can hide a deep trap, as it leaves out the energy to get away), in eV", "methods_and_checks": ["Plane-wave PAW DFT in our DFT code, on a neutral, free-standing sheet. r²SCAN+rVV10 (in TaS₂ and NbS₂, rev-vdW-DF2) relaxed the minima and paths, which the learned potential PET-MAD-S 1.6 proposed, and the other functionals are single points at its structures. The barriers are unchecked, as we found no measured one for a metal's passage through a known opening. Against related measurements, mostly on supported sheets or bulk crystals, r²SCAN+rVV10 missed two of our marks. Taking a top under the free atom's energy plus 0.3 eV as passable, it gave 4 of 5 reported outcomes (3 of them inferred with DFT's help), but not the only one that was blocked, Au at bilayer silica. For K on graphene it gave a binding 46% (0.46 eV) stronger, and a height just over 7% lower, than those on graphite, against marks of 25% and 7%. It met our marks on 6 bond lengths in graphene's holes (1.2% off on average; 4 are EXAFS fits of N-doped carbon powders) and on adatoms' sites and magnetism (5 of 6 right, but not Co's site). The search can miss a lower path or minimum. A second one, with other random starts and twice the effort, moved 5 of 58 random cases' barriers by over 0.1 eV: one down by 0.4 eV (53%), and four up by 8 to 14%. Another learned potential led DFT to a barrier over 0.1 eV lower in 2 of 27 (by 4 to 5%), and to such a deeper minimum in 1 of 28 (by 7% of its binding). Cells about twice as large moved 10 barriers by 0.05 eV on average (1.5% of their mean, but 45% of the smallest), and their binding energies by up to 7%, though the cases that depend most on the k-mesh weren't among them. In 4 cases VASP, on the same structures, differed by up to 0.02 eV in the barrier (at most 8%) and up to 0.13 eV in the binding energy (29% of that one)."], "members": [{"member": "no defect", "note": "The finer k-mesh moved r²SCAN+rVV10's barrier from 4.86 to 5.27 eV, so it probably depends on the cell's size too. On that mesh the guest leaves a band partly filled, which at this coverage costs an energy that a lone atom wouldn't pay.", "r²SCAN+rVV10": 5.27, "HSE06+rVV10": 5.33, "rev-vdW-DF2": 4.86, "RPBE": 4.8}, {"member": "one S vacancy in the upper face", "r²SCAN+rVV10": 3.53, "HSE06+rVV10": 3.61, "rev-vdW-DF2": 3.17, "RPBE": 3.25}, {"member": "two S vacancies, one in each face and as close as they can be", "r²SCAN+rVV10": 2.55, "HSE06+rVV10": 2.56, "rev-vdW-DF2": 2.24, "RPBE": 2.31}], "agreement": {"margin": 0.1, "all methods": {"on_each_member's_sign": {"agree": 3, "disagree": 0}, "on_each_pair's_order": {"agree": 3, "disagree": 0}}, "HSE06+rVV10 against r²SCAN+rVV10": {"on_each_member's_sign": {"agree": 3, "disagree": 0}, "on_each_pair's_order": {"agree": 3, "disagree": 0}, "mean_difference": 0.05, "mean_absolute_difference_as_percent_of_the_mean_size": 1.3, "mean_absolute_difference_in_changes_between_members_as_percent_of_their_mean_size": 2.6}, "rev-vdW-DF2 against r²SCAN+rVV10": {"on_each_member's_sign": {"agree": 3, "disagree": 0}, "on_each_pair's_order": {"agree": 3, "disagree": 0}, "mean_difference": -0.36, "mean_absolute_difference_as_percent_of_the_mean_size": 9.5, "mean_absolute_difference_in_changes_between_members_as_percent_of_their_mean_size": 3.7}, "RPBE against r²SCAN+rVV10": {"on_each_member's_sign": {"agree": 3, "disagree": 0}, "on_each_pair's_order": {"agree": 3, "disagree": 0}, "mean_difference": -0.33, "mean_absolute_difference_as_percent_of_the_mean_size": 8.7, "mean_absolute_difference_in_changes_between_members_as_percent_of_their_mean_size": 8.5}}}, {"quantity": "the atom's binding energy in the deepest minimum that was found at the opening with the sheet's atoms in their places, from the free atom (positive where it binds), in eV", "methods_and_checks": ["Plane-wave PAW DFT in our DFT code, on a neutral, free-standing sheet. r²SCAN+rVV10 (in TaS₂ and NbS₂, rev-vdW-DF2) relaxed the minima and paths, which the learned potential PET-MAD-S 1.6 proposed, and the other functionals are single points at its structures. The barriers are unchecked, as we found no measured one for a metal's passage through a known opening. Against related measurements, mostly on supported sheets or bulk crystals, r²SCAN+rVV10 missed two of our marks. Taking a top under the free atom's energy plus 0.3 eV as passable, it gave 4 of 5 reported outcomes (3 of them inferred with DFT's help), but not the only one that was blocked, Au at bilayer silica. For K on graphene it gave a binding 46% (0.46 eV) stronger, and a height just over 7% lower, than those on graphite, against marks of 25% and 7%. It met our marks on 6 bond lengths in graphene's holes (1.2% off on average; 4 are EXAFS fits of N-doped carbon powders) and on adatoms' sites and magnetism (5 of 6 right, but not Co's site). The search can miss a lower path or minimum. A second one, with other random starts and twice the effort, moved 5 of 58 random cases' barriers by over 0.1 eV: one down by 0.4 eV (53%), and four up by 8 to 14%. Another learned potential led DFT to a barrier over 0.1 eV lower in 2 of 27 (by 4 to 5%), and to such a deeper minimum in 1 of 28 (by 7% of its binding). Cells about twice as large moved 10 barriers by 0.05 eV on average (1.5% of their mean, but 45% of the smallest), and their binding energies by up to 7%, though the cases that depend most on the k-mesh weren't among them. In 4 cases VASP, on the same structures, differed by up to 0.02 eV in the barrier (at most 8%) and up to 0.13 eV in the binding energy (29% of that one)."], "members": [{"member": "no defect", "note": "The finer k-mesh moved r²SCAN+rVV10's barrier from 4.86 to 5.27 eV, so it probably depends on the cell's size too. On that mesh the guest leaves a band partly filled, which at this coverage costs an energy that a lone atom wouldn't pay.", "r²SCAN+rVV10": 2.4, "HSE06+rVV10": 2.26, "rev-vdW-DF2": 2.26, "RPBE": 2.03}, {"member": "one S vacancy in the upper face", "note": "In r²SCAN+rVV10 a minimum away from the opening lies 0.22 eV deeper.", "r²SCAN+rVV10": 2.16, "HSE06+rVV10": 2.19, "rev-vdW-DF2": 1.89, "RPBE": 1.71}, {"member": "two S vacancies, one in each face and as close as they can be", "r²SCAN+rVV10": 2.16, "HSE06+rVV10": 2.02, "rev-vdW-DF2": 2.03, "RPBE": 1.79}], "agreement": {"margin": 0.1, "all methods": {"on_each_member's_sign": {"agree": 3, "disagree": 0}, "on_each_pair's_order": {"agree": 1, "disagree": 1, "too_close_to_tell": 1}}, "HSE06+rVV10 against r²SCAN+rVV10": {"on_each_member's_sign": {"agree": 3, "disagree": 0}, "on_each_pair's_order": {"agree": 1, "disagree": 0, "too_close_to_tell": 2}, "mean_difference": -0.0833, "mean_absolute_difference_as_percent_of_the_mean_size": 4.6, "mean_absolute_difference_in_changes_between_members_as_percent_of_their_mean_size": 70.8}, "rev-vdW-DF2 against r²SCAN+rVV10": {"on_each_member's_sign": {"agree": 3, "disagree": 0}, "on_each_pair's_order": {"agree": 2, "disagree": 0, "too_close_to_tell": 1}, "mean_difference": -0.18, "mean_absolute_difference_as_percent_of_the_mean_size": 8.0, "mean_absolute_difference_in_changes_between_members_as_percent_of_their_mean_size": 58.3}, "RPBE against r²SCAN+rVV10": {"on_each_member's_sign": {"agree": 3, "disagree": 0}, "on_each_pair's_order": {"agree": 2, "disagree": 0, "too_close_to_tell": 1}, "mean_difference": -0.397, "mean_absolute_difference_as_percent_of_the_mean_size": 17.7, "mean_absolute_difference_in_changes_between_members_as_percent_of_their_mean_size": 33.3}}}]}